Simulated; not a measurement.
{"formula": "UGe3", "space_group": "Pm-3m", "property": "electron–phonon coupling and superconductivity", "method": {"name": "An attempt at harmonic phonons and their coupling to the electrons by linear response in r²SCAN, without spin–orbit coupling, and then at the isotropic Eliashberg equations, with an assumed μ* of 0.13, the conventional value (arXiv:cond-mat/9604124), which we take at the phonons' root mean square energy", "program": "dft", "known_error": "In our tests on 39 superconductors it gave 0.3 to 5.5 times the measured transition temperature, and typically 1.3 times, on 20 its λ was typically 1.5 times the value inferred from experiment, and a few metals that hardly superconduct, or don't, got transitions of up to 12 K, but no crystal in those tests has f electrons among its bands. None of those had U or a heavier element."}, "notes": ["r²SCAN treats the f electrons of U as ordinary band electrons, which is wrong where they are nearly localised. Their repulsion, which is left out, makes them heavier, and can break pairs or bind them without phonons, so the real heat capacity and transition may be quite different. Spin–orbit coupling is left out, which may matter with U.", "The remaining notes are on the crystal's structure and ground state.", "A partly filled 5f shell has several states in r²SCAN, and a calculation can end in one that is up to 0.1 eV per atom above the lowest, with another gap and another ranking of the magnetic orders. In our tests, r²SCAN's volumes for metals with moments on uranium ran from 4% too small to 7% too large.", "DFT can miss strong correlation in the 5f bands of uranium, so the real states at the Fermi level may be quite different.", "r²SCAN can give a metal moments that are too large, or that the real one lacks, and can choose the wrong order."], "caution": "Some of these results are doubtful; see the notes after them.", "values": {"electron_phonon_coupling_lambda": null, "superconducting_temperature_K": null}, "structure": {"cell": {"a": 4.234}, "sites": [["U", "1a", 0, 0, 0], ["Ge", "3c", 0, 0.5, 0.5]], "relaxed_in": "r²SCAN", "starting_structure": "a measured one from the Crystallography Open Database"}, "measured": ["The measured Sommerfeld coefficient is 20.4 mJ/K² per mole of formula units (quoted by Alex et al., arXiv:2601.03902, 2026).", "A measured coefficient includes the enhancement of the electrons' mass by phonons and by spin fluctuations."], "ground_state": {"method": "r²SCAN", "program": "dft", "energy_above_hull_meV_per_atom": 0, "magnetic_order": "antiferromagnetic"}, "notes_on_the_results": {"notes": ["No value is given. The ground state has moments, which a run in PBEsol didn't keep, and this calculation is of the crystal without them.", "The run's numbers follow all the same. They may be far off.", "The DFT code relaxed the crystal again in r²SCAN, where its volume is 3.6% smaller. Linear response gave its harmonic phonons and their coupling to the electrons, on a mesh that stands for a supercell 13 Å wide. The electrons' smearing of 0.4 eV, with which the phonons were calculated, can hide a weak charge-density wave. For the sums over the Fermi surface, the phonons and their coupling were interpolated onto a much denser mesh.", "Coupling: λ = 0.20, with 0.81 states per eV per atom at r²SCAN's Fermi level. The phonons that couple have a logarithmic mean of 13.2 meV and a root mean square of 15.7 meV, so λ⟨ω²⟩ = 50 meV². That product goes inversely as the mass of the atoms that move, so it weighs light atoms most, and compares the strength of scattering only between crystals of like masses. The highest phonon is 26.1 meV.", "Phonons under 13.7 meV give half of λ. By wavevector, the 43% of the zone that couples most strongly gives half. The three lowest of the 12 branches give 44%. By the atoms that move, U gives 0.07 and Ge gives 0.13.", "Transition: the isotropic Eliashberg equations give none down to 0.1 K with an assumed repulsion of μ* = 0.13, or even 0.10.", "The coupling makes the electrons 1 + λ = 1.20 times as heavy, and with that their heat capacity over the temperature is γ = 9.22 mJ/(mol K²) per formula unit. The bands alone give a plasma energy of E = 5.3 eV and a Fermi speed of v = 0.49 × 10⁶ m/s, in the mean over directions. With no isotropic transition, no gap, penetration depth or coherence length is given.", "With an eighth of the points on the mesh for the Fermi surface, λ comes out within 1%. The full mesh's density of states is within 3% of the converged one. The phonons' own mesh wasn't refined. The phonons were calculated directly at none of the wavevectors that would double the primitive cell, so an instability there could be missed.", "The remaining notes are on the crystal's structure and ground state.", "The ground state's moments on uranium are the spins alone, without the orbital moments that spin–orbit coupling brings. The real moments on uranium, and their order, may be quite different, and in many such metals they vanish.", "In its magnetic order, a distortion strains the crystal by up to 0.3%, which is averaged out in the structure that is given."]}, "run_times": {"this_property": ["r²SCAN single point (4 atoms, 108 k-points): 4 s on 4 vCPUs (Intel Xeon).", "r²SCAN relaxation, 2 runs (4 atoms): 14 s (500 k-points, 5 steps) and 22 s (2,916 k-points, 2 steps) on 4 vCPUs (Intel Xeon).", "r²SCAN DFPT electron–phonon coupling with its ground state, Boltzmann resistivity and Eliashberg equations (4 atoms, 9×9×9 k-mesh, 3×3×3 q-mesh, 24×24×24 fine k- and q-mesh): 2.8 min on 16 vCPUs (AMD EPYC).", "Together these used 47 vCPU-minutes."]}}